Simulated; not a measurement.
{"material": "amorphous SiO₂/largely crystalline HfO₂ with an oxide layer of 50% B and 50% Mo", "family": "dipole layers between amorphous silica and largely crystalline hafnia", "design": {"dopant": "Mo", "codopant": "B", "share": 50}, "added_cations_1e14_per_cm2": {"B": 3.63, "Mo": 3.63}, "method": "Learned potentials made this structure. NEP89 quenched the two films, and PET-MAD relaxed them, and then, with every mass set to 25 u, melted the middle of the stack at 5000 K, held it at 3200 K for 4.5 ps, cooled it to 1400 K in 9 ps and then to 100 K, and relaxed it. r²SCAN at 500 eV (PAW, Γ point, dipole correction) then relaxed it for up to 12 steps, towards 0.12 eV/Å. Atoms tagged 0 stayed where the potentials put them, and those tagged 2 moved as one body. The undoped stacks' and crystalline oxides' values were calculated beforehand in the DFT code, with the same PAW files. A threshold shift is the vacuum step of a blank, which is the same stack with a layer of HfO₂, less this stack's.", "check_against_measurements": "This method missed its check: for six elements, differences between mean shifts were 0.32 V off, where 0.25 was allowed and predicting no change gives 0.44. That supports a large change's direction, and not its size. The other quantities are unchecked. No measured shift was compared for B. No measured shift was compared for Mo.", "limits": "There is no silicon channel, gate metal or fixed charge, and the layer was put at the interface by hand. The potentials have no explicit long-range electrostatics. PET-MAD's energies favour large dipoles more than r²SCAN's do, so it probably exaggerates differences between layers. The slab's free faces can set its gap. The melt's height is fixed by an assumed volume for each oxide, which the added thickness mostly repeats.", "note": "This is one small glass. Its step scatters from glass to glass by 0.6 to 1.2 V, depending on the layer, so only the mean of many is a prediction. A state's shares are as the DFT code divides it among the atoms, and another division would give other shares.", "zero_of_the_shifts": "The blank only adds HfO₂ to HfO₂, which should shift nothing, yet its vacuum step lies 0.26 ± 0.05 V from that of the stack with no layer, for an unknown cause. So the zero of these shifts is unsure by about that much, and those from the blank were mostly more negative than the measured ones. This layer's mean shift is negative from the blank and positive from the stack with no layer, so the calculation doesn't show which way it moves a threshold.", "threshold_shift_of_all_cells_V": {"mean": -0.224, "standard_error": 0.072, "cells": 122, "mean_from_the_stack_with_no_layer": 0.048}, "r2SCAN": {"vacuum_step_hafnia_less_silica_eV": -0.685, "slab_gap_eV": 1.741, "highest_filled_state_shares": {"O": 0.93, "Si": 0.0, "Hf": 0.05, "B": 0.02, "Mo": 0.0}, "lowest_empty_state_shares": {"O": 0.38, "Si": 0.02, "Hf": 0.0, "B": 0.0, "Mo": 0.6}, "threshold_shift_V": -1.137, "largest_force_left_eV_per_angstrom": 0.064, "dopants": {"B": {"effective_coordination_number": 2.99, "oxygen_bond_angstrom": 1.374, "share_of_its_oxygens_on_Si": 0.64, "share_of_its_oxygens_on_Hf": 0.27}, "Mo": {"effective_coordination_number": 4.07, "oxygen_bond_angstrom": 1.795, "share_of_its_oxygens_on_Si": 0.28, "share_of_its_oxygens_on_Hf": 0.5}}, "Si_O_Si_bridges": 41, "oxygens_on_one_Si": 14, "O_O_bonds": 0}, "structure_from_the_learned_potentials": {"cell_angstrom": [10.5, 10.5, 30.0], "elements": "O O Si O O O O O O Si Si Si Si O O Si O Si O O O Si Si O O Si O O Si O O O O Si O Si Si O O Si O O O O O O O O Si O O O Si O O O O Si Si Si Si O Si Si O O O O O Si O O Hf O O Hf O Hf Hf O O O Hf Hf O O Hf O Hf O Hf O O O Hf O Hf O O O O O Hf O O O O O O O O O O O O O O O O Hf O O Hf Hf O O O Hf O O Hf Hf O O O Hf O O Hf Hf O Hf Hf Hf O B O O O B Mo O O O O O Mo O Mo O O B O O O O Mo O O B", "tags": "11001001010010001110111011101010100111100110100101100101011000010011101021212121212121112222221211111221222211121111211111121122221122221221212211111111111111111111111111", "positions_angstrom": [[3.28, 3.914, 10.506], [5.316, 5.377, 10.36], [0.344, 5.976, 6.378], [9.718, 9.804, 5.567], [7.158, 0.206, 16.35], [4.152, 6.838, 8.065], [7.251, 0.693, 5.451], [9.373, 4.717, 11.134], [0.529, 8.757, 7.686], [5.576, 0.944, 10.682], [0.458, 9.596, 9.058], [3.5, 6.407, 6.638], [7.106, 8.085, 13.055], [6.832, 5.11, 6.928], [0.654, 3.058, 8.11], [5.507, 4.121, 6.797], [6.734, 0.094, 9.908], [9.348, 8.515, 11.335], [8.03, 5.599, 9.35], [6.113, 8.684, 8.071], [1.953, 1.658, 10.388], [4.827, 3.881, 9.889], [5.046, 1.892, 13.263], [4.323, 5.068, 6.182], [0.104, 8.757, 12.35], [2.606, 0.157, 10.719], [5.749, 8.299, 16.586], [5.189, 3.599, 8.305], [0.655, 2.041, 9.416], [5.562, 2.706, 5.925], [6.342, 7.104, 12.003], [8.28, 10.356, 7.655], [4.139, 0.308, 10.237], [6.818, 10.139, 8.338], [4.544, 0.043, 5.535], [5.077, 8.5, 15.172], [7.688, 3.45, 13.968], [8.045, 9.039, 12.133], [9.657, 9.304, 9.961], [5.759, 1.071, 6.088], [3.595, 9.379, 7.686], [6.021, 8.904, 13.925], [3.776, 6.841, 12.112], [9.48, 6.137, 7.308], [3.627, 2.36, 12.571], [8.721, 3.647, 7.659], [3.735, 7.748, 5.676], [1.828, 9.438, 9.946], [0.486, 8.895, 6.052], [9.925, 2.325, 10.427], [9.164, 6.986, 10.926], [1.92, 6.02, 6.856], [4.563, 8.34, 8.49], [4.594, 1.18, 14.651], [1.916, 9.595, 5.607], [5.594, 2.573, 10.493], [0.292, 7.362, 5.482], [5.058, 6.822, 11.07], [2.631, 3.49, 11.965], [8.717, 0.44, 6.183], [3.476, 9.358, 6.057], [0.119, 4.393, 5.9], [10.071, 3.192, 6.894], [9.896, 3.317, 11.728], [9.642, 1.796, 6.182], [0.574, 0.648, 8.682], [4.686, 8.08, 10.104], [2.45, 10.24, 12.288], [7.776, 2.998, 15.507], [8.234, 5.179, 7.796], [5.706, 0.766, 12.284], [5.866, 0.78, 7.684], [6.7, 5.867, 23.022], [8.334, 1.056, 18.906], [4.952, 6.981, 22.731], [6.113, 6.826, 17.918], [6.699, 4.494, 24.494], [3.771, 1.806, 18.569], [1.453, 3.204, 24.122], [2.898, 4.665, 13.11], [3.202, 4.495, 24.493], [6.629, 0.037, 20.95], [8.452, 8.454, 24.118], [1.071, 0.489, 16.546], [1.454, 9.709, 22.535], [1.904, 8.094, 19.677], [10.168, 2.096, 18.831], [7.868, 5.062, 13.878], [3.2, 5.867, 23.02], [3.201, 9.744, 24.494], [10.201, 0.621, 23.018], [10.201, 4.497, 24.495], [3.202, 2.054, 24.549], [6.702, 7.304, 24.547], [1.283, 9.863, 20.219], [1.453, 4.458, 22.538], [0.319, 6.971, 19.395], [10.09, 5.815, 20.832], [6.852, 5.727, 20.972], [10.258, 3.341, 20.442], [3.488, 3.591, 17.395], [8.45, 4.459, 22.539], [8.452, 3.203, 24.122], [8.941, 5.96, 15.843], [10.202, 2.056, 24.546], [3.2, 7.303, 24.545], [4.952, 1.732, 22.732], [10.202, 7.306, 24.546], [2.871, 0.758, 17.212], [0.488, 10.489, 18.435], [8.14, 6.687, 18.019], [8.45, 9.708, 22.534], [10.151, 0.603, 20.854], [5.265, 7.756, 19.601], [5.011, 0.09, 18.686], [5.878, 4.89, 18.695], [8.451, 6.983, 22.73], [2.298, 5.48, 15.585], [7.306, 9.317, 18.756], [8.5, 9.971, 20.369], [3.229, 5.389, 20.921], [3.768, 2.987, 20.254], [5.22, 4.433, 20.495], [6.701, 0.618, 23.021], [6.317, 5.463, 16.375], [0.126, 2.126, 16.882], [10.201, 9.747, 24.488], [1.452, 8.454, 24.118], [4.951, 9.705, 22.537], [1.453, 1.735, 22.731], [8.336, 4.352, 20.433], [7.024, 3.843, 17.175], [4.952, 4.456, 22.536], [6.702, 2.054, 24.548], [6.702, 9.745, 24.493], [4.952, 8.451, 24.12], [9.906, 8.58, 20.2], [8.451, 1.734, 22.73], [3.201, 0.618, 23.022], [1.832, 3.927, 20.476], [1.451, 6.984, 22.729], [4.976, 9.468, 20.394], [10.2, 5.869, 23.022], [4.952, 3.203, 24.12], [8.634, 3.731, 18.448], [3.556, 0.308, 14.855], [5.88, 2.193, 17.842], [1.0, 3.452, 12.104], [4.416, 7.014, 14.74], [8.841, 5.753, 10.458], [0.896, 10.052, 13.433], [6.16, 3.049, 13.47], [8.054, 7.357, 14.144], [3.185, 0.059, 20.63], [8.85, 2.905, 12.91], [6.783, 3.16, 20.648], [2.71, 5.165, 17.27], [10.392, 6.93, 17.456], [3.05, 6.37, 13.736], [3.801, 9.495, 15.166], [2.227, 0.658, 14.69], [8.242, 6.104, 14.671], [10.491, 0.874, 12.999], [1.73, 7.407, 13.79], [0.3, 9.66, 15.097], [1.505, 5.126, 18.726], [6.81, 0.42, 17.965], [3.848, 6.382, 17.649], [1.713, 2.248, 19.234], [9.137, 6.564, 17.075]]}, "structure_after_r2SCAN": {"cell_angstrom": [10.5, 10.5, 30.0], "elements": "O O Si O O O O O O Si Si Si Si O O Si O Si O O O Si Si O O Si O O Si O O O O Si O Si Si O O Si O O O O O O O O Si O O O Si O O O O Si Si Si Si O Si Si O O O O O Si O O Hf O O Hf O Hf Hf O O O Hf Hf O O Hf O Hf O Hf O O O Hf O Hf O O O O O Hf O O O O O O O O O O O O O O O O Hf O O Hf Hf O O O Hf O O Hf Hf O O O Hf O O Hf Hf O Hf Hf Hf O B O O O B Mo O O O O O Mo O Mo O O B O O O O Mo O O B", "tags": "11001001010010001110111011101010100111100110100101100101011000010011101021212121212121112222221211111221222211121111211111121122221122221221212211111111111111111111111111", "positions_angstrom": [[3.331, 3.924, 10.49], [5.361, 5.397, 10.356], [0.344, 5.976, 6.378], [9.718, 9.804, 5.567], [7.539, 0.216, 16.223], [4.152, 6.838, 8.065], [7.251, 0.693, 5.451], [9.576, 4.76, 11.014], [0.529, 8.757, 7.686], [5.63, 0.97, 10.66], [0.458, 9.596, 9.058], [3.5, 6.407, 6.638], [7.134, 8.127, 13.036], [6.832, 5.11, 6.928], [0.654, 3.058, 8.11], [5.507, 4.121, 6.797], [6.784, 0.106, 9.897], [9.383, 8.531, 11.348], [8.06, 5.608, 9.35], [6.113, 8.684, 8.071], [2.017, 1.652, 10.33], [4.875, 3.901, 9.888], [5.156, 1.933, 13.238], [4.323, 5.068, 6.182], [0.173, 8.765, 12.314], [2.664, 0.157, 10.658], [5.924, 8.366, 16.487], [5.189, 3.599, 8.305], [0.7, 2.037, 9.4], [5.562, 2.706, 5.925], [6.398, 7.141, 11.968], [8.28, 10.356, 7.655], [4.202, 0.324, 10.192], [6.818, 10.139, 8.338], [4.544, 0.043, 5.535], [5.154, 8.546, 15.119], [7.803, 3.511, 13.873], [8.1, 9.082, 12.146], [9.666, 9.297, 9.953], [5.759, 1.071, 6.088], [3.595, 9.379, 7.686], [6.031, 8.982, 13.836], [3.831, 6.87, 12.102], [9.48, 6.137, 7.308], [3.731, 2.4, 12.56], [8.721, 3.647, 7.659], [3.735, 7.748, 5.676], [1.86, 9.443, 9.901], [0.486, 8.895, 6.052], [9.977, 2.315, 10.408], [9.14, 7.007, 10.955], [1.92, 6.02, 6.856], [4.563, 8.34, 8.49], [4.746, 1.212, 14.629], [1.916, 9.595, 5.607], [5.663, 2.599, 10.474], [0.292, 7.362, 5.482], [5.102, 6.845, 11.064], [2.717, 3.516, 11.966], [8.717, 0.44, 6.183], [3.476, 9.358, 6.057], [0.119, 4.393, 5.9], [10.071, 3.192, 6.894], [9.998, 3.351, 11.663], [9.642, 1.796, 6.182], [0.574, 0.648, 8.682], [4.697, 8.093, 10.096], [2.546, 10.226, 12.221], [7.986, 3.04, 15.394], [8.234, 5.179, 7.796], [5.786, 0.8, 12.254], [5.866, 0.78, 7.684], [7.127, 5.813, 22.877], [8.745, 1.03, 18.762], [5.378, 6.926, 22.586], [6.441, 6.89, 17.763], [7.126, 4.44, 24.349], [4.154, 1.83, 18.351], [1.88, 3.149, 23.977], [2.944, 4.704, 13.083], [3.629, 4.44, 24.348], [7.046, 0.042, 20.804], [8.879, 8.399, 23.973], [1.368, 0.487, 16.439], [1.881, 9.654, 22.39], [2.283, 8.043, 19.5], [10.571, 2.074, 18.742], [7.99, 5.116, 13.779], [3.627, 5.813, 22.875], [3.628, 9.69, 24.349], [10.628, 0.566, 22.873], [10.628, 4.442, 24.35], [3.629, 1.999, 24.404], [7.129, 7.249, 24.402], [1.695, 9.792, 20.113], [1.88, 4.404, 22.393], [0.688, 6.941, 19.229], [10.512, 5.791, 20.687], [7.277, 5.698, 20.815], [10.679, 3.308, 20.34], [3.921, 3.612, 17.178], [8.877, 4.404, 22.394], [8.879, 3.149, 23.977], [9.242, 6.012, 15.654], [10.628, 2.001, 24.401], [3.628, 7.249, 24.4], [5.378, 1.678, 22.587], [10.628, 7.252, 24.401], [3.224, 0.838, 16.976], [0.918, 10.478, 18.342], [8.466, 6.663, 17.861], [8.877, 9.654, 22.389], [10.562, 0.555, 20.71], [5.615, 7.764, 19.471], [5.377, 0.126, 18.538], [6.188, 4.944, 18.525], [8.878, 6.929, 22.586], [2.485, 5.469, 15.509], [7.641, 9.313, 18.617], [8.897, 9.941, 20.216], [3.643, 5.348, 20.77], [4.193, 2.956, 20.072], [5.648, 4.39, 20.346], [7.128, 0.563, 22.877], [6.684, 5.544, 16.202], [0.433, 2.111, 16.779], [10.628, 9.692, 24.343], [1.88, 8.399, 23.973], [5.378, 9.651, 22.392], [1.88, 1.681, 22.586], [8.775, 4.345, 20.301], [7.393, 3.931, 17.081], [5.379, 4.402, 22.391], [7.129, 1.999, 24.403], [7.129, 9.69, 24.348], [5.379, 8.397, 23.976], [10.276, 8.532, 20.026], [8.878, 1.68, 22.586], [3.628, 0.564, 22.877], [2.261, 3.894, 20.347], [1.878, 6.929, 22.585], [5.384, 9.488, 20.241], [10.627, 5.814, 22.877], [5.379, 3.148, 23.975], [9.035, 3.744, 18.32], [3.684, 0.366, 14.834], [6.305, 2.216, 17.707], [1.092, 3.429, 12.064], [4.506, 7.056, 14.704], [8.911, 5.777, 10.432], [1.01, 10.067, 13.367], [6.265, 3.099, 13.425], [8.022, 7.402, 14.171], [3.576, 0.01, 20.522], [8.926, 2.957, 12.803], [7.211, 3.146, 20.457], [3.059, 5.146, 17.147], [10.725, 6.893, 17.297], [3.111, 6.404, 13.733], [3.874, 9.534, 15.143], [2.373, 0.722, 14.546], [8.331, 6.139, 14.621], [10.592, 0.884, 12.938], [1.788, 7.432, 13.784], [0.483, 9.682, 15.052], [1.89, 5.094, 18.601], [7.193, 0.452, 17.834], [4.183, 6.389, 17.453], [2.127, 2.264, 19.05], [9.461, 6.557, 16.904]]}, "run_times": ["melt and quench of 2 cells with the learned potential PET-MAD, 64 runs (170 atoms): 2,168 to 5,358 s each on 4 vCPUs (AMD EPYC, Intel Xeon).", "r²SCAN relaxation, 128 runs (170 atoms): 112 to 1,341 s each on 16 vCPUs (AMD EPYC, Intel Xeon).", "HSE06 single point, 4 runs (170 atoms): 652 to 922 s each on 16 vCPUs (AMD EPYC, Intel Xeon)."]}